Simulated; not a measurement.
{"formula": "BaIr2Zn3", "space_group": "Cmcm", "property": "plasma frequency and Fermi velocity", "method": {"name": "r²SCAN", "program": "The DFT code and BoltzTraP2 26.3.1", "known_error": "In our tests on 28 metals, its plasma frequencies missed the measured ones by 13% in the median and were mostly too high, most of all in the magnets Fe and FeSn, at 1.7 and 2.6 times the measured."}, "notes": ["BoltzTraP2 interpolated the bands from 1053 irreducible k-points. The sums over the Fermi surface are at 300 K, without spin–orbit coupling. The plasma frequency is Drude's, unscreened. All electrons are taken to have one mean free path λ, which isn't calculated. Correlations that make electrons heavier are left out."], "values": {"plasma_frequency_eV": 2.73, "rms_fermi_velocity_1e5_m_per_s": 3.05, "resistivity_times_mean_free_path_1e-16_ohm_m2": 22.9, "lowest_plasma_frequency_eV": 1.74, "highest_plasma_frequency_eV": 3.16, "resistivity_times_mean_free_path_along_best_axis_1e-16_ohm_m2": 15.9, "resistivity_times_mean_free_path_along_worst_axis_1e-16_ohm_m2": 50.3}, "structure": {"cell": {"a": 10.268, "b": 8.053, "c": 5.639}, "sites": [["Ba", "4c", 0, 0.159, 0.25], ["Ir", "8e", 0.2978, 0, 0], ["Zn", "4c", 0, 0.5598, 0.25], ["Zn", "8g", 0.2033, 0.7676, 0.25]], "relaxed_in": "r²SCAN", "starting_structure": "a calculated one from the Alexandria database"}, "ground_state": {"method": "r²SCAN", "program": "dft", "energy_above_hull_meV_per_atom": 8, "magnetic_order": "none"}, "notes_on_the_results": {"notes": ["The plasma frequency is 3.16 eV along c, 3.04 along b and 1.74 along a, with a root mean square of 2.73. On their own k-mesh, these sums have 0.59 states per eV and atom at the Fermi level.", "The resistivity times λ is 15.9 × 10⁻¹⁶ Ω m² along c, 20.7 along b and 50.3 along a, with a harmonic mean of 22.9."]}, "run_times": {"this_property": ["r²SCAN single point with band energies, 7 runs (12 atoms, 192 k-points): from 11 s (bands at 63 k-points) to 45 s (bands at 1,053 k-points) on 16 vCPUs (AMD EPYC), summing to 3.2 min.", "BoltzTraP2, band interpolation and Boltzmann transport, 4 runs (12 atoms, 9 bands): from 3 s (63 irreducible k-points) to 10 s (1,053 irreducible k-points) on 4 vCPUs (AMD EPYC), summing to 20 s.", "Together these used 53 vCPU-minutes."]}}